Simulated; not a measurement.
{"formula": "CuIn2AsS2", "space_group": "I-4m2", "property": "surface energy and work function", "of": {"face": "(0 0 1)", "termination": "half a plane of Cu, with S at 1.14 Å beneath it as cut"}, "method": {"name": "r²SCAN on a slab", "program": "dft", "known_error": "In our r²SCAN tests, work functions were 0.2 eV too low on average and up to 0.7 (37 faces of 16 crystals), and five elements' mean surface energies within 21% of measurement; compounds' are untested."}, "notes": ["The surface stress is rough: in our test on one face of a metal, it went from 0.8 to 1.9 N/m with the mesh and the thickness.", "The cut leaves half of one plane on each side, and a face that ends in a whole plane can have very different values.", "The cut breaks 11.9 Cu–S (2.34 Å) bonds per nm², for the two new faces together.", "The slab is bare and stoichiometric. A learned potential (PET-OMat) chose its cut and starting positions, from which r²SCAN relaxed it. A reconstruction may have been missed, and no other thickness was tried.", "The remaining notes are on the crystal's structure and ground state.", "r²SCAN puts Cu's and Ag's filled d levels too high, so such a compound's gap is typically 0.6 to 1.1 eV too narrow, and can close."], "caution": "Some of these results are doubtful; see the notes after them.", "values": {"surface_energy_J_per_m2": 0.27, "work_function_eV": null, "tensile_surface_stress_averaged_over_directions_N_per_m": -0.2, "outer_atoms_move_out_from_slab_middle_A": {"Cu": -1.04}}, "structure": {"cell": {"a": 4.098, "c": 16.815}, "sites": [["Cu", "2a", 0, 0, 0], ["In", "4e", 0, 0, 0.345], ["As", "2c", 0, 0.5, 0.25], ["S", "4f", 0, 0.5, 0.5676]], "relaxed_in": "r²SCAN", "starting_structure": "a calculated one, made by putting other elements into a structure from the Materials Project or the Crystallography Open Database and relaxing it with the learned potential PET-OMat", "slab": {"atoms": 24, "thickness_A": 16.8, "surface_cell": {"a": 5.8, "b": 5.8, "gamma": 90.0}}}, "ground_state": {"method": "r²SCAN", "program": "dft", "energy_above_hull_meV_per_atom": 34, "magnetic_order": "none"}, "notes_on_the_results": {"notes": ["The crystal has next to no gap, but the slab has one of 0.50 eV, and its Fermi level is taken at the middle of that. So its levels are unreliable, and aren't given as values.", "Relaxing moves Cu atoms by up to 1.0 Å, so the values are of a face that has rearranged, and may no longer end as it was cut.", "The atoms of so soft a crystal can stay where the learned potential left them, with forces under the limit, so the outer atoms' moves are unsure."]}, "run_times": {"this_property": ["The learned potential PET-OMat, first guess at the structure, which DFT may not use (6 atoms): 12 s on 4 vCPUs (AMD EPYC).", "The learned potential PET-OMat, screening and relaxations of candidate slabs, 3 runs (at most 112 atoms): from 78 s (1 face) to 4.0 min (13 faces) on 16 vCPUs (AMD EPYC), summing to 6.7 min.", "r²SCAN relaxation in a fixed cell (24 atoms, 49 k-points, cell with vacuum, 4 steps): 98 s on 4 vCPUs (Intel Xeon 6975P-C).", "r²SCAN relaxation in a fixed cell, 3 runs (cell with vacuum): from 54 s (24 atoms, 45 k-points, 5 steps) to 8.9 min (60 atoms, 20 k-points, 6 steps) on 16 vCPUs, summing to 11 min.", "r²SCAN single point, 6 runs: from 18 s (24 atoms, 100 k-points, cell with vacuum) to 5.6 min (60 atoms, 42 k-points, cell with vacuum) on 16 vCPUs, summing to 12 min.", "r²SCAN single point (6 atoms, 1,666 k-points): 3.0 min on 4 vCPUs (Intel Xeon).", "r²SCAN single point with band energies (24 atoms, 100 k-points, bands at 17 k-points, cell with vacuum): 3.5 min on 4 vCPUs (Intel Xeon Platinum 8488C).", "r²SCAN single point with band energies (24 atoms, 98 k-points, bands at 32 k-points, cell with vacuum): 2.7 min on 16 vCPUs (Intel Xeon).", "Together these used 9.4 vCPU-hours.", "These runs were for 4 cuts of its faces together."]}}